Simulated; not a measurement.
{"formula": "La8NiIr3Au4", "space_group": "R-3m", "property": "optical response and colour of a metal", "method": {"name": "r²SCAN", "program": "dft", "known_error": "In our tests on 21 metals, its reflectance near 633 nm missed the measured one by 4 percentage points in the median, but by 19 to 28 in copper, TiN and AuAl₂, and in an earlier test by 38 in VN."}, "notes": ["The spectrum is that of independent particles, without local fields or spin–orbit coupling. The free electrons' damping isn't calculated, but taken as 0.1 eV. The transitions between bands are smeared by 0.1 eV, and their lifetimes, which would smooth peaks and dips, are left out.", "A reflectance is a flat surface's at normal incidence, and the colour is that of its mirror reflection in daylight. They and ε are means over polarisations. The film is free-standing and has that mean ε, and the sunlight is AM1.5G. The sphere is far smaller than the wavelength, and a value for a range is a mean over photon energy. The dip is the lowest clear local minimum from 390 to 750 nm, and its place is only rough.", "r²SCAN puts the filled d bands of Au too high, so any transitions from them begin too low, in a true metal by some tenths of an eV. r²SCAN misplaces the f levels of La, so the transitions from or to them are unreliable.", "The lowest plasmon is taken as the first energy at which ε₁ rises through zero with an ε₂ under 2, or under 5 if that zero is sharp. The strongest peak of energy loss can lie far higher. Over 8 eV ε₁ often grazes zero, so the plasmon can be many eV wide, and another zero could have counted. Its energy hasn't been tested against measurement."], "structure": {"cell": {"a": 8.44, "c": 21.617}, "sites": [["La", "6c", 0, 0, 0.26], ["La", "18h", 0.1654, 0.8346, 0.5936], ["Ni", "3a", 0, 0, 0], ["Ir", "9e", 0.5, 0, 0], ["Au", "3b", 0, 0, 0.5], ["Au", "9d", 0.5, 0, 0.5]], "relaxed_in": "r²SCAN", "starting_structure": "a calculated one from the Alexandria database"}, "values": {"unscreened_plasma_energy_of_free_electrons_eV": 3.36, "least_unscreened_plasma_energy_over_polarisations_eV": 3.15, "polarisation_of_plasmon_and_onset": "along c", "lowest_plasmon_eV": 11.16, "interband_onset_eV": null, "reflectance_percent": {"450 nm": 39, "550 nm": 50, "633 nm": 68, "650 nm": 68}, "permittivity_at_633_nm": {"ε1": -12, "ε2": 17}, "dip_in_reflectance": {"wavelength_nm": 500, "reflectance_percent": 37}, "interband_ε2": {"0.5 eV": 49, "0.75 eV": 20, "1 eV": 22, "1.25 eV": 28, "1.5 eV": 32, "2 eV": 14, "3 eV": 13, "5 eV": 6.4}, "plasmonic_quality_−ε1/ε2_at_633_nm": 0.72, "colour_CIELAB": {"L*": 77, "a*": 13, "b*": 15, "C*": 20}, "sunlight_absorbed_by_an_opaque_piece_percent": 43, "daylight_through_a_10_nm_film_percent": 40, "width_of_hyperbolic_range_eV": 0.0, "absorption_of_a_small_sphere_in_water_um2_per_um3": {"400 to 700 nm": 19, "700 to 1350 nm": 4.7}, "mean_interband_ε2_from_800_to_2500_nm": 27}, "ground_state": {"method": "r²SCAN", "program": "dft", "energy_above_hull_meV_per_atom": 52, "magnetic_order": "none"}, "notes_on_the_results": {"notes": ["The free electrons' plasma energy is 3.36 eV (3.1 across c and 3.7 along c). The plasmon is given for light polarised along c, where the crystal conducts best. That polarisation's ε₁ first rises through zero at 0.85 eV, but with an ε₂ of 19 that is too damped to count as a plasmon. The lowest zero that is sharp, or has little loss, is the plasmon at 11.16 eV.", "Up to 8 eV, the mean ε₂ of the transitions between bands has local peaks of 32 at 1.6 eV and 15 at 3.2 eV. For light polarised along c, the ε₂ of the transitions between bands is already over 1 at 0.3 eV, the lowest energy that is looked at, so no onset is given. A clear window, in which it stays under 1 just above the plasmon, is looked for only where the plasmon lies under 5 eV.", "Between 0.5 and 5 eV, a small sphere of it in water absorbs with its most prominent peak at 2.30 eV, where its cross-section for each volume is 30 μm² per μm³ and ε is −3.6 + 7.8i for the polarisation that absorbs most. By 5 eV that cross-section has risen further, to 75. The sphere's plasmon needs ε₁ near −3.5 and a small ε₂.", "From 3.24 eV to 3.39 eV, ε₁ is negative for one polarisation and positive for another, and that is the widest of several such stretches. But to count as hyperbolic it has to be larger in size than ε₂ in both, and no such range is 0.05 eV wide. Within that stretch it comes nearest at 3.33 eV, where ε is −1.6 + 15i across c and 1.6 + 16i along c."]}, "run_times": {"this_property": ["r²SCAN single point with independent-particle optics (16 atoms, 5×5×5 k-mesh, 356 bands, k·p interpolation between the k-points): 6.5 min on 4 vCPUs (Intel Xeon)."]}}